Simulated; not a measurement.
{"formula": "Ca2CuF6", "space_group": "Cmce", "property": "electric field gradients and quadrupole couplings", "method": {"name": "r²SCAN+U (U = 3 eV on Cu)", "program": "dft", "known_error": "In our tests on 74 crystals, none a known magnet or with a U, 83 quadrupole couplings lay typically 10% from the measured ones, but small ones can be far off, and in four salts with nearly degenerate d orbitals Fe's Mössbauer splittings were mostly 1.6 to 3 times too large."}, "notes": ["The gradients are for atoms at rest. Vzz is the tensor's principal value of largest size. A coupling is the size of eQVzz/h, for the isotope's tabulated quadrupole moment Q (Stone, IAEA, INDC(NDS)-0833, 2021). A site's number counts its element's sites in the structure's order.", "The gradients are those of the magnetic state, whose order, uneven filling of the orbitals or slight distortion can give a site a gradient or an asymmetry that the structure's symmetry forbids. Where it makes a site's atoms differ, the largest is given. An NQR line leaves out the hyperfine field of that order, which would split it.", "The remaining notes are on the crystal's structure and ground state.", "In our tests on five chlorides and bromides, the gap in r²SCAN with a U was up to 1.5 eV too narrow. We have tested no fluoride, whose gap may be several eV too narrow.", "r²SCAN+U can choose the wrong magnetic order, or give one to a crystal that really has none."], "caution": "The crystal's structure or ground state is in some doubt; see the notes after the results.", "values": {"sites": {"Ca": {"Vzz_1e21_V_per_m2": -0.78, "asymmetry": 0.3, "isotope": "43Ca", "quadrupole_coupling_size_MHz": 0.765, "highest_NQR_line_MHz": 0.162}, "Cu": {"Vzz_1e21_V_per_m2": -16.3, "asymmetry": 0.03, "Vzz_axis": "at 90° to its shortest bond (to F)", "isotope": "63Cu", "quadrupole_coupling_size_MHz": 86.6, "highest_NQR_line_MHz": 43.3}, "F1": {"Vzz_1e21_V_per_m2": 0.78, "asymmetry": 0.4}, "F2": {"Vzz_1e21_V_per_m2": 7.65, "asymmetry": 0.37}}}, "structure": {"cell": {"a": 15.818, "b": 5.405, "c": 5.399}, "sites": [["Ca", "8d", 0.3356, 0, 0], ["Cu", "4a", 0, 0, 0], ["F", "8e", 0.25, 0.2386, 0.25], ["F", "16g", 0.0835, 0.1779, 0.8211]], "relaxed_in": "r²SCAN+U (U = 3 eV on Cu)", "starting_structure": "a guess, made by putting other elements into another crystal's structure, and relaxing or resizing it with learned potentials"}, "ground_state": {"method": "r²SCAN+U", "program": "dft", "energy_above_hull_meV_per_atom": 4, "magnetic_order": "ferromagnetic", "kind_of_order_is_decided_in_this_method": false}, "notes_on_the_results": {"notes": ["Among the atoms of Cu, Vzz lies along 2 different directions.", "By Löwdin's projections, Cu's d orbitals hold 9.16 electrons, and dxy + dx²−y² − (dxz + dyz)/2 − dz² is −0.75, with z along the axis of Vzz. These counts move charge from anions to cations, so they compare only between sites with like neighbours, and to about 0.03 electron. A positive imbalance makes Vzz more positive, but uneven p orbitals, which aren't counted, often outweigh it.", "The remaining notes are on the crystal's structure and ground state.", "The magnetic order is undecided, since the lowest states are too close to rank with confidence.", "The electrons with a U may settle in several states, and this is the lowest that a search found in this cell."]}, "run_times": {"this_property": ["r²SCAN+U single point with electric field gradients (18 atoms, 200 k-points, spin-polarised): 21 s on 16 vCPUs (AMD EPYC).", "r²SCAN+U single point (18 atoms, 200 k-points, spin-polarised): 26 s on 16 vCPUs (AMD EPYC).", "Together these used 13 vCPU-minutes."]}}